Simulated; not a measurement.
{"formula": "NaRu2(P2O7)2", "space_group": "P-1", "property": "relaxed structure and formation energy", "method": {"name": "r²SCAN", "program": "dft", "known_error": "On oxides and halides in our tests, it missed measured formation enthalpies by 0.07 eV per atom and volumes by 1% on average. Its competing phases and elements may have used any of our builds. Put on one zero, their energies agreed within 0.13 meV per atom in nine of ten, but about one magnetic run in fifty ended in another state."}, "notes": ["The hull is built from a list of measured and predicted phases of these elements, in the same method. Most of those were relaxed by a learned potential and then loosely by DFT, which in a few left the potential's cell as it was.", "In our tests the cohesive energies of 22 transition metals missed by 0.4 eV per atom on average, and a compound carries its elements' errors in proportion.", "A label such as Ru1 counts that element's sites, in the structure's order.", "The formation energy is relative to bcc Na, hcp Ru, black P (measured enthalpies usually start from red P or else from white P, which lies higher) and O₂ molecules.", "Without a U, r²SCAN can turn an insulating oxide or halide with moments into a metal.", "The calculation leaves out spin–orbit coupling, which is strong on Ru, and can change or remove the moments, and with them the order and any gap.", "r²SCAN can give a metal moments that are too large, or that the real one lacks, and can choose the wrong order."], "caution": "Some of these results are doubtful; see the notes after them.", "structure": {"cell": {"a": 4.797, "b": 7.027, "c": 7.914, "alpha": 91, "beta": 92.28, "gamma": 106.51}, "sites": [["Na", "1a", 0, 0, 0], ["Ru", "1b", 0, 0, 0.5], ["Ru", "1e", 0.5, 0.5, 0], ["P", "2i", 0.0298, 0.6259, 0.7562], ["P", "2i", 0.3797, 0.7667, 0.3002], ["O", "2i", 0.1161, 0.8046, 0.6487], ["O", "2i", 0.1187, 0.3329, 0.0844], ["O", "2i", 0.1812, 0.9031, 0.2987], ["O", "2i", 0.1958, 0.5484, 0.3506], ["O", "2i", 0.2971, 0.5563, 0.7955], ["O", "2i", 0.3796, 0.1873, 0.5622], ["O", "2i", 0.4811, 0.7565, 0.12]], "relaxed_in": "r²SCAN", "before_relaxation": {"source": "a calculated one from the Alexandria database", "space_group": "P1", "cell": {"a": 4.874, "b": 6.985, "c": 8.18, "alpha": 90.99, "beta": 92.85, "gamma": 105.46}, "sites": [["Na", "1a", 0, 0, 0], ["Ru", "1a", 0.1587, 0.9947, 0.5189], ["Ru", "1a", 0.6569, 0.4931, 0.0198], ["P", "1a", 0.1466, 0.3647, 0.2613], ["P", "1a", 0.1702, 0.6263, 0.7775], ["P", "1a", 0.5447, 0.7562, 0.3245], ["P", "1a", 0.7726, 0.2366, 0.7127], ["O", "1a", 0.0047, 0.6782, 0.9213], ["O", "1a", 0.0344, 0.1862, 0.3656], ["O", "1a", 0.283, 0.8042, 0.6731], ["O", "1a", 0.3041, 0.3096, 0.1149], ["O", "1a", 0.3509, 0.8973, 0.3326], ["O", "1a", 0.367, 0.5349, 0.3716], ["O", "1a", 0.4158, 0.539, 0.8304], ["O", "1a", 0.5222, 0.1971, 0.5863], ["O", "1a", 0.627, 0.7482, 0.1446], ["O", "1a", 0.7005, 0.243, 0.8946], ["O", "1a", 0.7936, 0.7948, 0.4528], ["O", "1a", 0.8977, 0.4496, 0.2097], ["O", "1a", 0.9521, 0.4561, 0.6643], ["O", "1a", 0.964, 0.0924, 0.7063]]}}, "values": {"formation_energy_eV_per_atom": -2.015, "energy_above_hull_meV_per_atom": 0, "cohesive_energy_eV_per_atom": 5.2, "band_gap_eV": 0.0, "states_at_fermi_level_per_eV_per_atom": 0.15, "unenhanced_sommerfeld_coefficient_mJ_per_K2_per_mol_of_atoms": 0.36, "density_g_per_cm3": 3.72, "volume_Å3_per_atom": 12.17, "magnetic_order": "ferromagnetic", "kind_of_order_is_decided_in_this_method": true, "net_moment_μB_per_formula_unit": 3.0, "dimensions_of_bonding": 3, "is_polar": false, "nearest_neighbours_Å": {"P–O": 1.5, "Ru–O": 1.96, "Na–O": 2.32}, "neighbours": {"Na": "6 O (2 at 2.32, 2 at 2.65 and 2 at 2.80 Å, the nearest two 180° apart) [2 more O at 3.22 Å]", "Ru1 and Ru2": "6 O at 1.96 to 2.05 Å [RuO₆ octahedron, angles 85 to 95°]", "P1 and P2": "4 O at 1.50 to 1.60 Å", "O1, O5 and O6": "1 P at 1.50 to 1.52 Å and 1 Ru at 1.96 to 2.00 Å (P–O–Ru 136 to 149°)", "O2": "1 P at 1.54 Å, 1 Ru at 2.02 Å (P–O–Ru 127°) and 1 Na at 2.32 Å", "O3 and O7": "1 P at 1.53 Å, 1 Ru at 2.04 to 2.05 Å (P–O–Ru 124 to 128°) and 1 Na at 2.65 to 2.80 Å", "O4": "2 P at 1.59 and 1.60 Å (132° apart)"}, "shortest_distances_of_other_pairs_Å": {"Na–Ru": 3.65}, "lowest_mixture_of_other_formulas": [{"formula": "RuP2O7", "space_group": "P-1", "share_of_atoms": 0.714, "formation_energy_eV_per_atom": -1.935, "structure_is_from": "OQMD"}, {"formula": "NaPO3", "space_group": "P-1", "share_of_atoms": 0.238, "formation_energy_eV_per_atom": -2.407, "structure_is_from": "the Materials Project"}, {"formula": "RuO2", "space_group": "P4_2/mnm", "share_of_atoms": 0.036, "formation_energy_eV_per_atom": -1.193, "structure_is_from": "the Materials Project"}, {"formula": "Ru", "share_of_atoms": 0.012}], "energy_above_that_mixture_meV_per_atom": -17}, "notes_on_the_results": {"notes": ["DFT reaches this structure both by itself and after a learned potential has taken the relaxation's first steps. No distortion of lower symmetry was looked for, except any that an order of spins or orbitals brings, so the crystal may be unstable against one.", "The states at the Fermi level are averaged over about 0.1 eV. Its bands overlap so little that this average may be what gives it most of them, so they and the Sommerfeld coefficient are only rough.", "The crystal's relaxation began in space group P1 with 21 atoms in the primitive cell, and ended within 0.03 Å of the higher symmetry of space group P-1.", "Through its 6 O, Na shares edges with 2 Ru, and corners with 2 Ru and 6 P. Through its 6 O, Ru1 shares corners with 2 Na and 6 P. Through its 6 O, Ru2 shares edges with 2 Na, and corners with 6 P. Through its 4 O, P1 shares corners with 1 Na, 3 Ru and 1 P (P–O–P 132°). Through its 4 O, P2 shares corners with 2 Na, 3 Ru and 1 P (P–O–P 132°).", "Another structure of this formula, one from the Materials Project in space group P1, is level with the crystal, and has nearly the same volume.", "Any gap is under 0.05 eV, as the valence and conduction bands touch or nearly do."]}, "run_times": {"relaxation_and_ground_state": ["The learned potential PET-MAD, first guess at the structure, which DFT may not use (21 atoms): 27 s on 4 vCPUs (AMD EPYC).", "r²SCAN single point, 22 runs: from 13 s (21 atoms, 48 k-points, spin-polarised) to 2.5 min (42 atoms, 192 k-points, spin-polarised) on 16 vCPUs, summing to 11 min.", "r²SCAN relaxation, 10 runs (spin-polarised): from 48 s (21 atoms, 60 k-points, 10 steps) to 4.3 min (42 atoms, 90 k-points, 6 steps) on 16 vCPUs, summing to 25 min.", "r²SCAN single point with band energies, 5 runs (21 atoms, 384 k-points, spin-polarised): from 81 s (bands at 30 k-points) to 2.5 min (bands at 491 k-points) on 16 vCPUs, summing to 9.1 min.", "Together these used 12 vCPU-hours."]}}